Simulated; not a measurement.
{"formula": "Sr2Ni(PO4)2", "space_group": "P2_1/c", "property": "electric field gradients and quadrupole couplings", "method": {"name": "r²SCAN+U (U = 2.4 eV on Ni)", "program": "our DFT code", "known_error": "In our tests on 74 crystals, none a known magnet or with a U, 83 quadrupole couplings lay typically 10% from the measured ones, but small ones can be far off, and in four salts with nearly degenerate d orbitals Fe's Mössbauer splittings were mostly 1.6 to 3 times too large."}, "notes": ["The gradients are for atoms at rest. Vzz is the tensor's principal value of largest size. A coupling is the size of eQVzz/h, for the isotope's tabulated quadrupole moment Q (Stone, IAEA, INDC(NDS)-0833, 2021). A site's number counts its element's sites in the structure's order.", "The gradients are those of the magnetic state, whose order, uneven filling of the orbitals or slight distortion can give a site a gradient or an asymmetry that the structure's symmetry forbids. Where it makes a site's atoms differ, the largest is given. An NQR line leaves out the hyperfine field of that order, which would split it.", "The remaining notes are on the crystal's structure and ground state.", "In our tests on oxides of divalent Mn or Ni, the gap in r²SCAN with a U was mostly too narrow, by up to 1.8 eV.", "r²SCAN+U can choose the wrong magnetic order, or give one to a crystal that really has none."], "caution": "Some of these results are doubtful; see the notes after them.", "values": {"sites": {"Sr1": {"Vzz_1e21_V_per_m2": 2.63, "asymmetry": 0.78, "isotope": "87Sr", "quadrupole_coupling_size_MHz": 19.4, "highest_NQR_line_MHz": 3.06}, "Sr2": {"Vzz_1e21_V_per_m2": -5.24, "asymmetry": 0.44, "isotope": "87Sr", "quadrupole_coupling_size_MHz": 38.7, "highest_NQR_line_MHz": 6.35}, "Sr3": {"Vzz_1e21_V_per_m2": 5.53, "asymmetry": 0.44, "isotope": "87Sr", "quadrupole_coupling_size_MHz": 40.8, "highest_NQR_line_MHz": 6.69}, "Ni1": {"Vzz_1e21_V_per_m2": -6.11, "asymmetry": 0.94, "isotope": "61Ni", "quadrupole_coupling_size_MHz": 23.9, "highest_NQR_line_MHz": 13.6}, "Ni2": {"Vzz_1e21_V_per_m2": -0.65, "asymmetry": 0.67, "isotope": "61Ni", "quadrupole_coupling_size_MHz": 2.56, "highest_NQR_line_MHz": 1.37}, "P1": {"Vzz_1e21_V_per_m2": 2.24, "asymmetry": 0.83}, "P2": {"Vzz_1e21_V_per_m2": -1.2, "asymmetry": 0.83}, "P3": {"Vzz_1e21_V_per_m2": -1.55, "asymmetry": 0.91}, "O1": {"Vzz_1e21_V_per_m2": 7.74, "asymmetry": 0.66, "Vzz_axis": "towards a neighbouring P", "isotope": "17O", "quadrupole_coupling_size_MHz": 4.79, "highest_NQR_line_MHz": 1.34}, "O2": {"Vzz_1e21_V_per_m2": 7.4, "asymmetry": 0.58, "Vzz_axis": "towards a neighbouring P", "isotope": "17O", "quadrupole_coupling_size_MHz": 4.58, "highest_NQR_line_MHz": 1.3}, "O3": {"Vzz_1e21_V_per_m2": 7.64, "asymmetry": 0.09, "Vzz_axis": "towards a neighbouring P", "isotope": "17O", "quadrupole_coupling_size_MHz": 4.73, "highest_NQR_line_MHz": 1.42}, "O4": {"Vzz_1e21_V_per_m2": 8.64, "asymmetry": 0.17, "Vzz_axis": "towards a neighbouring P", "isotope": "17O", "quadrupole_coupling_size_MHz": 5.35, "highest_NQR_line_MHz": 1.6}, "O5": {"Vzz_1e21_V_per_m2": 8.76, "asymmetry": 0.21, "Vzz_axis": "towards a neighbouring P", "isotope": "17O", "quadrupole_coupling_size_MHz": 5.42, "highest_NQR_line_MHz": 1.61}, "O6": {"Vzz_1e21_V_per_m2": 7.86, "asymmetry": 0.12, "Vzz_axis": "towards a neighbouring P", "isotope": "17O", "quadrupole_coupling_size_MHz": 4.87, "highest_NQR_line_MHz": 1.46}, "O7": {"Vzz_1e21_V_per_m2": 9.42, "asymmetry": 0.33, "Vzz_axis": "towards a neighbouring P", "isotope": "17O", "quadrupole_coupling_size_MHz": 5.83, "highest_NQR_line_MHz": 1.71}, "O8": {"Vzz_1e21_V_per_m2": 9.19, "asymmetry": 0.15, "Vzz_axis": "towards a neighbouring P", "isotope": "17O", "quadrupole_coupling_size_MHz": 5.69, "highest_NQR_line_MHz": 1.7}, "O9": {"Vzz_1e21_V_per_m2": 7.68, "asymmetry": 0.48, "Vzz_axis": "towards a neighbouring P", "isotope": "17O", "quadrupole_coupling_size_MHz": 4.76, "highest_NQR_line_MHz": 1.37}, "O10": {"Vzz_1e21_V_per_m2": 7.53, "asymmetry": 0.48, "Vzz_axis": "towards a neighbouring P", "isotope": "17O", "quadrupole_coupling_size_MHz": 4.66, "highest_NQR_line_MHz": 1.34}, "O11": {"Vzz_1e21_V_per_m2": 7.87, "asymmetry": 0.07, "Vzz_axis": "towards a neighbouring P", "isotope": "17O", "quadrupole_coupling_size_MHz": 4.87, "highest_NQR_line_MHz": 1.46}, "O12": {"Vzz_1e21_V_per_m2": 9.0, "asymmetry": 0.1, "Vzz_axis": "towards a neighbouring P", "isotope": "17O", "quadrupole_coupling_size_MHz": 5.57, "highest_NQR_line_MHz": 1.67}}}, "structure": {"cell": {"a": 11.69, "b": 9.978, "c": 9.029, "beta": 97.47}, "sites": [["Sr", "4e", 0.153, 0.1495, 0.6662], ["Sr", "4e", 0.189, 0.727, 0.3382], ["Sr", "4e", 0.494, 0.6155, 0.6957], ["Ni", "2a", 0, 0, 0], ["Ni", "4e", 0.3244, 0.1094, 0.3739], ["P", "4e", 0.043, 0.0678, 0.2889], ["P", "4e", 0.2873, 0.0739, 0.9911], ["P", "4e", 0.374, 0.6011, 0.0625], ["O", "4e", 0.0215, 0.1558, 0.1428], ["O", "4e", 0.0562, 0.5767, 0.7298], ["O", "4e", 0.0633, 0.5824, 0.1308], ["O", "4e", 0.1515, 0.1172, 0.3873], ["O", "4e", 0.1651, 0.0203, 0.9343], ["O", "4e", 0.2948, 0.7073, 0.1155], ["O", "4e", 0.296, 0.1296, 0.1494], ["O", "4e", 0.3152, 0.1882, 0.8846], ["O", "4e", 0.3441, 0.045, 0.6025], ["O", "4e", 0.3572, 0.6019, 0.8883], ["O", "4e", 0.3737, 0.5384, 0.4701], ["O", "4e", 0.4985, 0.6321, 0.1322]], "relaxed_in": "r²SCAN+U (U = 2.4 eV on Ni)", "starting_structure": "a measured one from the Crystallography Open Database"}, "ground_state": {"method": "r²SCAN+U", "program": "our DFT code", "energy_above_hull_meV_per_atom": 0, "magnetic_order": "ferrimagnetic", "kind_of_order_is_decided_in_this_method": false}, "notes_on_the_results": {"notes": ["By Löwdin's projections, O12's p orbital along the axis of Vzz holds 1.57 electrons, and the two across it 1.78 each on average; O7's p orbital along the axis of Vzz holds 1.57 electrons, and the two across it 1.79 each on average; O8's p orbital along the axis of Vzz holds 1.57 electrons, and the two across it 1.78 each on average. These counts move charge from anions to cations, so they compare only between sites with like neighbours, and to about 0.03 electron. In our tests such counts followed large changes of a gradient, but not always those of about 10%.", "The gradient at Ni1 and Ni2 is less sure than the known error says. In our repeats of gradients over 0.3 × 10²¹ V/m² that passed our other checks, our DFT code's and VASP's sizes differed by over a quarter at 17 of 48 sites of Ni and 12 of 44 of Ir, against 4% of all others.", "Where the asymmetry is near 1, Vzz's sign and axis say little.", "The remaining notes are on the crystal's structure and ground state.", "The magnetic order is undecided, since the lowest states are too close to rank with confidence.", "The gap depends on the order: in r²SCAN+U and on the same k-points, another state, with opposed spins and no net moment, has a gap that is 0.06 eV wider."]}, "run_times": {"this_property": ["Our DFT code, r²SCAN+U single point with electric field gradients (78 atoms, 40 k-points, spin-polarised): 4.4 min on 16 vCPUs (AMD EPYC).", "Our DFT code, r²SCAN+U single point (78 atoms, 40 k-points, spin-polarised): 6.0 min on 16 vCPUs (AMD EPYC).", "Together these used 2.8 vCPU-hours."]}}